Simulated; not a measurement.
{"formula": "MnSc2Se4", "space_group": "Fd-3m", "property": "band gap", "method": {"name": "HSE06, without phonons or spin–orbit coupling", "program": "dft", "known_error": "In our tests on eight chalcogenides of divalent manganese, HSE06 missed the measured gap by 0.3 eV on average, and was about 1 eV too narrow in the one oxide."}, "notes": ["Whether the gap is direct is judged in the zone of the magnetic cell, which is twice as large as the crystal's primitive cell and folds its bands.", "The remaining notes are on the crystal's structure and ground state.", "r²SCAN can choose the wrong magnetic order, or give one to a crystal that really has none."], "values": {"band_gap_eV": 1.89, "gap_type": "direct", "least_direct_gap_eV": 1.89}, "structure": {"origin_choice": 2, "cell": {"a": 11.119}, "sites": [["Mn", "8a", 0.125, 0.125, 0.125], ["Sc", "16d", 0.5, 0.5, 0.5], ["Se", "32e", 0.2565, 0.2565, 0.2565]], "relaxed_in": "r²SCAN", "starting_structure": "a calculated one from the Materials Project"}, "ground_state": {"method": "r²SCAN", "program": "dft", "energy_above_hull_meV_per_atom": 0, "band_gap_eV": 1.3, "magnetic_order": "antiferromagnetic"}, "run_times": {"this_property": ["HSE06 single point (28 atoms, 18 k-points, spin-polarised): 5.9 min on 32 vCPUs (AMD EPYC)."]}}